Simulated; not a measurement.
{"film": "amorphous Sc₂O₃", "guest": "Rh", "method": "Plane-wave PAW DFT in our DFT code, at Γ, in fixed periodic cells with one added atom of the guest. Many starts were proposed by a learned potential, and r²SCAN found every structure here, with a cutoff of 330 eV, coarse grids and a held total spin. Energies are single points at those structures, with a free spin and the program's search for lower electronic states, in r²SCAN, r²SCAN+rVV10 and PBEsol at 570 eV, and in HSE06 and DD-PBE0 at 510 eV. (The cutoffs are smooth, and the program's warnings quote their upper ends, 10% higher.) Another method may prefer another site, spin or path than r²SCAN's. DD-PBE0 is PBE0 with 1/ε∞ of exact exchange, here 0.23. A full shell with a wide gap was tested for a magnetic state only in r²SCAN. There is no spin–orbit coupling, and no thermal or zero-point term. A cell's highest filled and lowest empty Kohn–Sham levels are given where they lie at the guest, shifted for its images, which can put them outside the gap.", "cells": "The film is modelled by 6 periodic cells, with no surface, which were chosen from 11 for a low energy and a wide gap. First the learned potential PET-MAD-S 1.6 quenched them from the melt at a median rate of about 300 K/ps, with springs to keep hot anions from pairing. r²SCAN, in an earlier build of our DFT code, then aged each by keeping whichever of over 100 local disturbances lowered it, and r²SCAN+rVV10 relaxed it to zero stress. This record uses 2 of them.", "check_against_measurements": "We found no measured energy of solution or charge level to check these against. Ten ions' bonds in silica, two silicate glasses and As₂Se₃ were a mean of 3.7% from those in X-ray absorption, and mostly too long, which missed our mark of 3%. The measured ions have compensating charges nearby, which these lack, and six are in a glass of another composition.", "known_errors": "Cells scatter by a median 0.14 eV, and in 10 trials another seed's first search moved the stablest energy by a mean of 0.15 eV (each about 6% of a typical one), and at worst by 0.65 eV. In cells four times as large, 9 energies at charge +1 moved by a mean of 0.02 eV (about 1%), 16 at +2 by 0.10 eV (2%), and 10 at higher charges by 0.25 eV (5%), and at worst by 0.53 eV. About a tenth of charged sites have a potential that is centred away from the guest, and can be further off. VASP's r²SCAN, at the same structures, differed from 21 energies of solution by a mean of 0.04 eV (1.5%). A search twice as hard found a site over 0.1 eV lower for 16 of 81 charges, and ended that much higher for 3. Real films have rarer and deeper sites, and other defects, than a few small cells do, and their density may differ.", "film_alone": {"atoms_in_a_cell": {"O": 63, "Sc": 42}, "density_g_per_cm3": 3.88, "r²SCAN_permittivity_at_Γ_as_a_median_of_three_cells": {"static": 20.17, "optical": 4.29}, "gap_at_Γ_eV": {"r²SCAN": 4.35, "r²SCAN+rVV10": 4.34, "PBEsol": 3.83, "HSE06": 5.58, "DD-PBE0": 6.14}}, "definitions": "An energy of solution is that of moving one atom from its own crystal (fcc Rh, relaxed in each semilocal method on a dense mesh), or from the vacuum, to the lowest site found in a cell. Any electrons go to or from the middle of that method's gap. A real contact sets another Fermi level, and each eV higher adds the charge × 1 eV, so a negative energy needn't mean that the metal dissolves. A charge is the whole cell's, and needn't be the guest's oxidation state. Its images are corrected by Kumagai and Oba's scheme. Charges from −1 to +3 were tried. A learned potential relaxed over 100 starts in a cell, in its voids and its bonds, and at each charge r²SCAN relaxed the lowest few and some others. In cell 2 r²SCAN also started from low sites found there for Ru, Ag and Ni. The guest replaces no atom, so a slow reaction with the film could end lower. A charge has values only if r²SCAN leaves no loose electron, hole or spin in the film in at least half of the cells, though the film's own bonds may take up or give a pair of electrons. A level under 0 or over the gap lies in a band. Two of the film's atoms count as bonded up to 0.33 Å over their covalent radii's sum, unless both are Si, Ge, B or P and they share two or more N, O or C neighbours. A bond is listed as broken or made only if their distance also changes by over 0.5 Å, and a metal's contacts with metals, Si or Ge aren't listed.", "stablest_charge_at_mid-gap": {"r²SCAN": "+1", "r²SCAN+rVV10": "+1", "PBEsol": "+1", "HSE06": "+1", "DD-PBE0": "+1"}, "its_mean_energy_of_solution_eV": {"from_its_crystal": {"r²SCAN": 1.93, "r²SCAN+rVV10": 1.82, "PBEsol": 1.91}, "from_the_free_atom": {"r²SCAN": -3.48, "r²SCAN+rVV10": -3.97, "PBEsol": -4.76, "HSE06": -2.8, "DD-PBE0": -2.85}}, "references'_moments_μB": {"the_free_atom": 3.0}, "mean_charge_levels_over_the_valence_edge_eV": {"r²SCAN": {"+3/+2": 1.54, "+2/+1": 1.83, "+1/0": 2.73, "0/−1": 2.78}, "r²SCAN+rVV10": {"+3/+2": 1.54, "+2/+1": 1.81, "+1/0": 2.73, "0/−1": 2.77}, "PBEsol": {"+3/+2": 1.41, "+2/+1": 1.49, "+1/−1": 2.49}, "HSE06": {"+3/+2": 2.16, "+2/+1": 2.68, "+1/0": 3.57, "0/−1": 3.68}, "DD-PBE0": {"+3/+2": 2.45, "+2/+1": 2.93, "+1/0": 3.84, "0/−1": 3.93}}, "methods_agree_on": {"the_stablest_charge": true, "the_sign_from_its_crystal": true, "the_sign_from_the_free_atom": true}, "by_charge": {"−1": {"mean_from_its_crystal_eV": {"r²SCAN": 3.09, "r²SCAN+rVV10": 2.98, "PBEsol": 3.06}, "mean_from_the_free_atom_eV": {"r²SCAN": -2.31, "r²SCAN+rVV10": -2.81, "PBEsol": -3.61, "HSE06": -1.13, "DD-PBE0": -1.22}, "r²SCAN_lowest_sites": {"cell 1": {"from_its_crystal_eV": 3.32, "charge_correction_in_that_eV": 0.13, "film's_bonds_changed": {"broken": {"Sc–O": 16}, "made": {"Sc–O": 13}}, "neighbours_Å": "O 2.10, O 2.13, Sc 2.36, Sc 2.60, O 2.60, O 2.63", "guest's_Bader_charge_e": -0.29, "cell's_moment_μB": 0, "highest_filled_level": {"over_the_film's_valence_edge_eV": 2.52, "share_on_the_guest": 0.62}, "atoms_within_3.6_Å_of_the_guest_xyz": "O -1.23 0.04 1.70; O 1.26 -0.90 -1.46; Sc -1.54 1.43 -1.08; Sc 1.57 -2.06 0.22; O 2.13 1.49 -0.14; O 1.64 -0.90 1.84; Sc -2.34 -1.35 0.80; Sc -0.57 -1.23 -2.47; Sc 0.39 0.38 2.82; O -0.75 2.72 0.64; O -2.06 -2.02 -1.24; O -0.21 -3.10 0.53; Sc 0.97 3.04 -0.50; O 0.00 2.43 -2.20; O -3.22 0.53 -0.36; Sc 3.05 0.11 -1.38; O -2.03 0.23 -2.84"}, "cell 2": {"from_its_crystal_eV": 2.87, "charge_correction_in_that_eV": 0.07, "film's_bonds_changed": {"broken": {"Sc–O": 9}, "made": {"Sc–O": 13}}, "neighbours_Å": "O 2.05, O 2.13, Sc 2.51, O 2.68, Sc 2.99", "guest's_Bader_charge_e": -0.4, "cell's_moment_μB": 0, "highest_filled_level": {"over_the_film's_valence_edge_eV": 2.09, "share_on_the_guest": 0.61}, "atoms_within_3.6_Å_of_the_guest_xyz": "O 0.23 0.09 -2.04; O -0.38 -0.25 2.08; Sc -1.88 -1.34 0.97; O 2.38 -0.07 1.22; Sc -0.42 -1.92 -1.84; O 0.11 2.56 0.97; Sc 1.10 1.25 2.18; Sc -1.74 0.94 -1.90; Sc 2.36 -1.81 0.30; O -3.08 -0.43 -0.48; O 1.18 -2.85 -1.08; Sc 1.23 1.73 -2.65; O -2.54 2.27 -0.56; O -1.51 -3.17 -0.03"}}}, "0": {"mean_from_its_crystal_eV": {"r²SCAN": 2.49, "r²SCAN+rVV10": 2.38, "PBEsol": 2.66}, "mean_from_the_free_atom_eV": {"r²SCAN": -2.92, "r²SCAN+rVV10": -3.41, "PBEsol": -4.01, "HSE06": -2.02, "DD-PBE0": -2.08}, "r²SCAN_lowest_sites": {"cell 1": {"from_its_crystal_eV": 2.47, "film's_bonds_changed": {"broken": {"Sc–O": 17}, "made": {"Sc–O": 13}}, "neighbours_Å": "O 2.17, O 2.20, O 2.21, Sc 2.44, O 2.48, O 2.61", "guest's_Bader_charge_e": 0.13, "cell's_moment_μB": 1.0, "guest's_Hirshfeld_moment_μB": 0.82, "highest_filled_level": {"over_the_film's_valence_edge_eV": 1.98, "share_on_the_guest": 0.59}, "lowest_empty_level": {"over_the_film's_valence_edge_eV": 3.75, "share_on_the_guest": 0.6}, "atoms_within_3.6_Å_of_the_guest_xyz": "O -1.41 -0.46 1.58; O 1.00 -1.32 -1.45; O 1.90 1.07 -0.33; Sc -1.77 1.08 -1.28; O -0.95 2.24 0.50; O 1.47 -1.29 1.73; Sc 0.17 -0.07 2.76; Sc 1.40 -2.49 0.16; Sc 0.76 2.68 -0.66; O -0.20 2.03 -2.37; Sc -0.70 -1.67 -2.63; Sc -2.59 -1.79 0.74; Sc 2.85 -0.35 -1.53; O 1.49 1.48 2.66; O -2.13 -2.34 -1.28; O -3.39 0.13 -0.49; O -0.37 -3.49 0.41"}, "cell 2": {"from_its_crystal_eV": 2.51, "film's_bonds_changed": {"broken": {"Sc–O": 10}, "made": {"Sc–O": 13}}, "neighbours_Å": "O 2.08, O 2.13, O 2.42, Sc 2.57, O 2.59, O 2.67, Sc 2.67", "guest's_Bader_charge_e": 0.06, "cell's_moment_μB": 1.0, "guest's_Hirshfeld_moment_μB": 0.78, "highest_filled_level": {"over_the_film's_valence_edge_eV": 1.94, "share_on_the_guest": 0.55}, "lowest_empty_level": {"over_the_film's_valence_edge_eV": 3.58, "share_on_the_guest": 0.58}}}}, "+1": {"mean_from_its_crystal_eV": {"r²SCAN": 1.93, "r²SCAN+rVV10": 1.82, "PBEsol": 1.91}, "mean_from_the_free_atom_eV": {"r²SCAN": -3.48, "r²SCAN+rVV10": -3.97, "PBEsol": -4.76, "HSE06": -2.8, "DD-PBE0": -2.85}, "r²SCAN_lowest_sites": {"cell 1": {"charge_correction_in_that_eV": 0.05, "film's_bonds_changed": {"broken": {"Sc–O": 1}}, "neighbours_Å": "O 2.01, O 2.06, O 2.07, O 2.10, Sc 3.17", "guest's_Bader_charge_e": 0.42, "cell's_moment_μB": 0, "highest_filled_level": {"over_the_film's_valence_edge_eV": 1.39, "share_on_the_guest": 0.67}, "lowest_empty_level": {"over_the_film's_valence_edge_eV": 3.9, "share_on_the_guest": 0.4}, "atoms_within_3.6_Å_of_the_guest_xyz": "O 1.39 0.58 -1.33; O -1.23 1.45 -0.79; O -1.58 -0.33 1.30; O 1.08 -1.79 0.21; Sc -1.35 1.95 1.22; O -1.20 -0.97 -2.22; Sc -0.50 -2.26 1.50; Sc -2.57 -0.86 -0.55; Sc 0.57 2.53 -1.06; Sc 2.76 -1.02 -0.89; Sc 0.56 -0.17 -3.02; O -1.51 -2.69 -0.17; Sc 0.57 0.26 3.10; Sc 0.12 -2.87 -1.40; O 1.80 1.55 2.17; O 0.06 3.42 0.73; O 1.46 -1.95 -2.59"}, "cell 2": {"charge_correction_in_that_eV": 0.09, "film's_bonds_changed": {"broken": {"Sc–O": 10}, "made": {"Sc–O": 14}}, "neighbours_Å": "O 2.04, O 2.06, O 2.12, O 2.13, Sc 2.57, Sc 2.69", "guest's_Bader_charge_e": 0.46, "cell's_moment_μB": 0, "highest_filled_level": {"over_the_film's_valence_edge_eV": 0.98, "share_on_the_guest": 0.69}, "lowest_empty_level": {"over_the_film's_valence_edge_eV": 3.51, "share_on_the_guest": 0.49}, "atoms_within_3.6_Å_of_the_guest_xyz": "O 0.26 0.17 -2.02; O -0.37 -0.28 2.01; O 2.00 -0.03 0.71; O -2.05 -0.24 -0.55; Sc -1.82 -1.47 1.08; Sc 1.06 1.31 2.09; Sc -0.50 -1.82 -1.96; O 0.06 2.59 0.89; Sc -1.67 1.12 -2.18; Sc 2.28 -1.91 0.12; O 1.06 -2.85 -1.18; Sc 1.28 1.75 -2.76; O -2.55 2.33 -0.75; O -1.59 -3.20 -0.05; O 1.16 -2.89 1.77"}}}, "+2": {"mean_from_its_crystal_eV": {"r²SCAN": 2.28, "r²SCAN+rVV10": 2.18, "PBEsol": 2.33}, "mean_from_the_free_atom_eV": {"r²SCAN": -3.13, "r²SCAN+rVV10": -3.61, "PBEsol": -4.34, "HSE06": -2.69, "DD-PBE0": -2.71}, "r²SCAN_lowest_sites": {"cell 1": {"from_its_crystal_eV": 2.23, "charge_correction_in_that_eV": 0.3, "film's_bonds_changed": {"broken": {"Sc–O": 2}, "made": {"Sc–O": 1}}, "neighbours_Å": "O 2.01, O 2.05, O 2.07, O 2.09, O 2.31", "guest's_Bader_charge_e": 0.85, "cell's_moment_μB": 1.0, "guest's_Hirshfeld_moment_μB": 0.73, "highest_filled_level": {"over_the_film's_valence_edge_eV": 0.6, "share_on_the_guest": 0.59}, "lowest_empty_level": {"over_the_film's_valence_edge_eV": 2.35, "share_on_the_guest": 0.63}, "atoms_within_3.6_Å_of_the_guest_xyz": "O 1.48 0.64 -1.20; O -1.17 1.56 -0.64; O 1.12 -1.70 0.37; O -1.50 -0.32 1.41; O -1.07 -0.95 -1.82; Sc -1.37 2.03 1.33; Sc -0.43 -2.22 1.70; Sc 0.62 2.60 -0.95; Sc -2.74 -1.09 -0.25; Sc 0.66 -0.15 -2.88; Sc 2.84 -1.00 -0.74; O -1.41 -2.76 0.06; Sc 0.20 -2.86 -1.19; O 1.65 1.47 2.23; O 1.55 -1.92 -2.38; Sc 0.48 0.32 3.40; O 0.09 3.45 0.85"}, "cell 2": {"from_its_crystal_eV": 2.32, "charge_correction_in_that_eV": 0.25, "film's_bonds_changed": {"broken": {"Sc–O": 4}, "made": {"Sc–O": 6}}, "neighbours_Å": "O 1.89, O 1.94, O 1.98, O 2.15", "guest's_Bader_charge_e": 0.83, "cell's_moment_μB": 1.0, "guest's_Hirshfeld_moment_μB": 0.71, "highest_filled_level": {"over_the_film's_valence_edge_eV": 0.82, "share_on_the_guest": 0.57}, "lowest_empty_level": {"over_the_film's_valence_edge_eV": 1.98, "share_on_the_guest": 0.63}, "atoms_within_3.6_Å_of_the_guest_xyz": "O -1.16 0.65 -1.35; O 1.57 1.01 -0.53; O 1.35 -1.26 0.72; O -1.82 -0.63 0.96; Sc -0.03 -1.59 2.26; Sc 2.43 -0.74 -1.20; Sc -2.65 1.10 0.04; Sc 1.83 2.26 1.22; Sc -2.11 -0.59 -2.68; O 1.35 -2.52 -1.97; O -0.96 -3.15 1.16; O -1.64 -2.58 -1.69; Sc -2.62 -2.36 0.19; O 0.37 3.54 0.46"}}}, "+3": {"mean_from_its_crystal_eV": {"r²SCAN": 2.91, "r²SCAN+rVV10": 2.81, "PBEsol": 2.84}, "mean_from_the_free_atom_eV": {"r²SCAN": -2.49, "r²SCAN+rVV10": -2.98, "PBEsol": -3.83, "HSE06": -2.06, "DD-PBE0": -2.08}, "r²SCAN_lowest_sites": {"cell 1": {"from_its_crystal_eV": 2.48, "charge_correction_in_that_eV": 0.61, "film's_bonds_changed": {"broken": {"Sc–O": 6}, "made": {"Sc–O": 4}}, "neighbours_Å": "O 2.01, O 2.06, O 2.07, O 2.07, O 2.10, O 2.19", "guest's_Bader_charge_e": 1.24, "cell's_moment_μB": 0, "highest_filled_level": {"over_the_film's_valence_edge_eV": 0.31, "share_on_the_guest": 0.56}, "lowest_empty_level": {"over_the_film's_valence_edge_eV": 2.83, "share_on_the_guest": 0.53}, "atoms_within_3.6_Å_of_the_guest_xyz": "O 1.46 0.52 -1.28; O -1.19 1.58 -0.56; O -0.89 -0.93 -1.62; O -1.46 -0.54 1.37; O 1.13 -1.75 0.29; O 0.78 1.25 1.62; Sc 0.58 2.42 -1.33; Sc -0.42 -2.34 1.65; Sc -1.08 2.35 1.39; Sc -2.66 -1.27 -0.30; Sc 0.73 -0.29 -3.04; Sc 2.88 -1.02 -0.82; Sc 0.24 -2.90 -1.28; O -1.33 -2.99 -0.01; Sc 0.31 0.22 3.32; O 0.43 3.48 0.35; Sc -2.26 1.26 -2.47; O 1.59 -2.04 -2.49"}, "cell 2": {"from_its_crystal_eV": 3.34, "charge_correction_in_that_eV": 0.66, "film's_bonds_changed": {"broken": {"Sc–O": 5}, "made": {"Sc–O": 3}}, "neighbours_Å": "O 2.00, O 2.01, O 2.05, O 2.10, O 2.14, O 2.21", "guest's_Bader_charge_e": 1.24, "cell's_moment_μB": 0, "highest_filled_level": {"over_the_film's_valence_edge_eV": 0.08, "share_on_the_guest": 0.56}, "lowest_empty_level": {"over_the_film's_valence_edge_eV": 2.69, "share_on_the_guest": 0.51}, "atoms_within_3.6_Å_of_the_guest_xyz": "O 0.75 -0.80 -1.67; O -0.01 -1.83 0.83; O 1.82 0.58 0.73; O -0.11 1.78 -1.11; O -0.51 1.18 1.71; O -1.86 -0.86 -0.84; Sc -1.53 0.63 -2.17; Sc 1.74 -2.24 -0.35; Sc 1.72 2.51 -0.27; Sc -1.43 -0.53 2.66; Sc -1.44 2.74 0.35; Sc 1.27 0.75 2.77; O -2.76 1.59 -0.70; Sc -1.75 -2.83 0.16; O -2.72 -1.55 1.49; O 0.46 -1.10 3.34; Sc -3.58 0.07 0.34"}}}}, "doubts": ["Some of these results are doubtful; see the notes after them."], "notes_on_the_results": {"doubts": ["At charge −1 in cell 2, the film ends 0.20 eV lower in r²SCAN once the guest is taken out again, and that gain isn't counted.", "At charge 0 in cell 2, the film ends 0.20 eV lower in r²SCAN once the guest is taken out again, and that gain isn't counted.", "At charge +1 in cell 2, the film ends 0.20 eV lower in r²SCAN once the guest is taken out again, and that gain isn't counted."]}, "run_times": ["the guest's starting places, by geometry alone, 2 runs: 5 s each on 4 vCPUs (AMD EPYC 9755).", "relaxations with a learned potential, and not DFT, 20 runs (106 atoms): 4 to 27 s each on one shared H100.", "relaxations at each charge, in r²SCAN at the searches' cutoff, in our DFT code, 2 runs (106 atoms): 192 to 255 s each on one H100.", "relaxations at each charge, in r²SCAN at the searches' cutoff, in our DFT code, 7 runs (106 atoms): 276 to 1,712 s each on 4 vCPUs (AMD EPYC, AMD EPYC 9755, Intel Xeon).", "single points in r²SCAN, then r²SCAN+rVV10, then PBEsol, with the search for lower states, in our DFT code, 12 runs (105 to 106 atoms): 90 to 482 s each on 8 vCPUs (AMD EPYC, AMD EPYC 9755).", "single points in HSE06, then DD-PBE0, with the search for lower states, in our DFT code, 2 runs (105 atoms): 17 to 23 s each on one H200.", "relaxations of the film with the guest taken out, in r²SCAN at the searches' cutoff, in our DFT code, 2 runs (105 atoms): 322 to 413 s each on 4 vCPUs (AMD EPYC 9755).", "single points in r²SCAN, with the search for lower states, in our DFT code, 2 runs (105 atoms): 257 to 349 s each on 8 vCPUs (AMD EPYC 9755).", "single points in HSE06, then DD-PBE0, with the search for lower states, in our DFT code, 10 runs (106 atoms): 27 to 51 s each on one H100.", "the free atom in r²SCAN, in our DFT code (1 atoms): 34 s on 8 vCPUs (AMD EPYC).", "the free atom in r²SCAN+rVV10, in our DFT code (1 atoms): 91 s on 8 vCPUs (Intel Xeon).", "the free atom in PBEsol, in our DFT code (1 atoms): 21 s on 8 vCPUs (AMD EPYC).", "the free atom in HSE06, in our DFT code (1 atoms): 59 s on 8 vCPUs (Intel Xeon).", "the free atom in DD-PBE0, in our DFT code (1 atoms): 63 s on 8 vCPUs (Intel Xeon).", "the guest's own crystal, relaxed in r²SCAN, in our DFT code (1 atoms): 12 s on 8 vCPUs (AMD EPYC).", "the guest's own crystal, relaxed in r²SCAN+rVV10, in our DFT code (1 atoms): 25 s on 8 vCPUs (Intel Xeon).", "the guest's own crystal, relaxed in PBEsol, in our DFT code (1 atoms): 13 s on 8 vCPUs (AMD EPYC)."]}